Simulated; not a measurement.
{"formula": "RbZnPuSe3", "space_group": "Cmcm", "property": "effective masses", "method": {"name": "r²SCAN+rVV10 without spin–orbit coupling or phonons, as the bare bands' conductivity masses, averaged over each edge's carriers at 300 K", "program": "The DFT code and BoltzTraP2 26.3.1", "known_error": "We have no test on magnets or on bands as narrow as its electrons', whose masses depend strongly on the functional, and whose real carriers often hop as small polarons."}, "notes": ["A carrier's mass is the harmonic mean over directions.", "The distance to the next band is the least at one k-point, among the states within 0.1 eV of the edge.", "A density-of-states mass is that of one band with both spins which would hold as many carriers.", "The moments are held in their order, which a real crystal may have lost at 300 K. Another order, even of nearly the same energy, can halve or double a heavy mass.", "Values are capped at 50 mₑ. A heavier mass is only rough, and the interpolation's noise can make it far too light.", "In reality an actinide's 5f bands are much changed by spin–orbit coupling and by correlation, which are left out, so the figures for any edge that is made of them are only a rough guide.", "Coordinates of k are in the reciprocal axes of the conventional cell.", "The remaining notes are on the crystal's structure and ground state.", "A partly filled 5f shell has several states in r²SCAN, and a calculation can end in one that is up to 0.1 eV per atom above the lowest, with another gap and another ranking of the magnetic orders.", "r²SCAN puts the filled 5f levels of plutonium too high and the empty ones too low, so the real gap may be much wider than r²SCAN's.", "r²SCAN+rVV10 can choose the wrong magnetic order, or give one to a crystal that really has none."], "caution": "Some of these results are doubtful; see the notes after them.", "structure": {"cell": {"a": 4.194, "b": 14.888, "c": 11.182}, "sites": [["Rb", "4c", 0, 0.2571, 0.25], ["Zn", "4c", 0, 0.5402, 0.25], ["Pu", "4a", 0, 0, 0], ["Se", "4c", 0, 0.9402, 0.25], ["Se", "8f", 0, 0.3733, 0.5665]], "relaxed_in": "r²SCAN+rVV10", "starting_structure": "a calculated one from the Alexandria database"}, "values": {"electron_mass_mₑ": 4.2, "electron_masses_by_direction_mₑ": {"along c": 1.9, "along a": 5.5, "along b": "over 50"}, "electron_density_of_states_mass_mₑ": 4.5, "effective_density_of_conduction_states_at_300_K_per_cm3": 2.4e+20, "conduction_bottom_at": "zone-boundary point k = (0.5, 0.5, 0)", "distance_to_the_next_conduction_band_of_its_spin_eV": 0.07, "distance_to_the_conduction_bottom_of_the_other_spin_eV": 0.98, "hole_mass_mₑ": 1.1, "hole_masses_by_direction_mₑ": {"along c": 0.43, "along a": 2.5, "along b": "over 50"}, "hole_density_of_states_mass_mₑ": 1.5, "effective_density_of_valence_states_at_300_K_per_cm3": 4.4e+19, "valence_top_at": "Γ", "distance_to_the_next_valence_band_of_its_spin_eV": 0.1, "distance_to_the_valence_top_of_the_other_spin_eV": 1.28}, "ground_state": {"method": "r²SCAN+rVV10", "program": "dft", "energy_above_hull_meV_per_atom": 0, "magnetic_order": "ferromagnetic", "kind_of_order_is_decided_in_this_method": false}, "notes_on_the_results": {"notes": ["Electrons, whose edge lies at the zone-boundary point k = (0.5, 0.5, 0): 1.88 mₑ along c, 5.46 along a and over 620 along b, with a harmonic mean of 4.19. Their density-of-states mass, that of one band with both spins which would hold as many carriers as all their valleys do, is 4.51 mₑ. At the edge's own wavevector, the next band of its spin lies 0.15 eV higher. Among the states within 0.1 eV of the edge, that vertical distance falls to about 0.07 eV. The other spin's edge lies about 0.98 eV higher.", "Holes, whose edge lies at Γ: 0.43 mₑ along c, 2.45 along a and 120 along b, with a harmonic mean of 1.09. Their density-of-states mass, that of one band with both spins which would hold as many carriers as all their valleys do, is 1.46 mₑ. At the edge's own wavevector, the next band of its spin lies 0.19 eV lower. Among the states within 0.1 eV of the edge, that vertical distance falls to about 0.10 eV. The other spin's edge lies about 1.28 eV lower.", "The gap of these bands, 0.56 eV, is well under HSE06's, 2.06, so their edges may be other states than the real ones, or have other shapes.", "The remaining notes are on the crystal's structure and ground state.", "The ground state's moments on plutonium are the spins alone, without the orbital moments that spin–orbit coupling brings. The real moments on plutonium, and their order, may be quite different, or they may vanish.", "The magnetic order is undecided, since the lowest states are too close to rank with confidence."]}, "run_times": {"this_property": ["r²SCAN+rVV10 single point with band energies, 7 runs (12 atoms, 120 k-points, spin-polarised): from 50 s (bands at 1 k-point) to 2.6 min (bands at 320 k-points) on 16 vCPUs (Intel Xeon), summing to 13 min.", "BoltzTraP2, band interpolation and Boltzmann transport (12 atoms, 11 bands, 741 irreducible k-points): 19 s on 4 vCPUs (AMD EPYC).", "Together these used 3.6 vCPU-hours."]}}